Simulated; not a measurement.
{"formula": "ZrFe4Zn", "space_group": "F-43m", "property": "Bader charges", "method": {"name": "r²SCAN, with Bader's analysis of the density", "program": "our DFT code", "known_error": "In our tests on over 100 crystals, our DFT code's and VASP's mean charges of an element differed by 0.01 e in the median, and by about 0.3 e at most, in perchlorates, where our DFT code's match a calculation with all the electrons."}, "notes": ["A Bader charge is not an oxidation state: in a salt it's usually smaller, and in an alloy it also counts how the atoms share the space.", "Our own script averages the atoms' charges, and gives any maximum of the density on a bond between two like atoms of a non-metal or metalloid to those atoms.", "Electrons between the atoms, as in an electride, count as an atom's unless the density has a maximum there.", "The remaining notes are on the crystal's structure and ground state.", "r²SCAN puts the magnetic metals Cr, Fe and Co too low in energy beside many of their compounds, so one that has been made can seem unstable, most of all where that element is among its competing phases.", "r²SCAN can give a metal moments that are too large, or that the real one lacks, and can choose the wrong order."], "structure": {"cell": {"a": 6.912}, "sites": [["Zr", "4a", 0, 0, 0], ["Fe", "16e", 0.6254, 0.6254, 0.6254], ["Zn", "4c", 0.25, 0.25, 0.25]], "relaxed_in": "r²SCAN", "starting_structure": "a calculated one from the Open Quantum Materials Database"}, "values": {"mean_charges_e": {"Zr": 1.45, "Fe": -0.35, "Zn": -0.06}, "mean_basin_volumes_Å3": {"Zr": 13.8, "Fe": 13.6, "Zn": 14.4}}, "ground_state": {"method": "r²SCAN", "program": "our DFT code", "energy_above_hull_meV_per_atom": 93, "magnetic_order": "ferrimagnetic"}, "run_times": {"this_property": ["Our DFT code, r²SCAN single point with Bader charges (6 atoms, 10×10×10 k-mesh, spin-polarised): 29 s on 4 vCPUs (AMD EPYC)."]}}